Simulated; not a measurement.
{"series": "A vacancy on Sb's site in different crystals, at a charge of +3, as a scatterer of heat", "what_changes": "the host, in order of its own conductivity", "about": "These values are gathered from the members' own records, and the series may have further members that aren't given here. A pair of members is compared in the methods that have both. The methods disagree on it if two put it in opposite orders, each by more than any stated margin, and it's otherwise too close to tell if one is within that margin. Signs are counted likewise. A percentage is null where the mean size is within the margin. Agreement between methods doesn't show that they're right.", "quantities": [{"quantity": "the thermal resistivity that 1e20 defects per cm³ add at 300 K, in m K/kW", "methods_and_checks": ["Each value is from VASP's force constants in that method, our T-matrix for one defect, and phono3py's Boltzmann equation, with our own sum over the three lowest branches. HSE06 and PBEsol take part of their force constants from r²SCAN, so the three aren't independent. Scattering by free carriers is left out, and for dopants that give them the measured added resistivity is typically four times r²SCAN's. For other impurities r²SCAN's is typically off by a factor of 1.6, either way. Both missed our pass mark of 1.5. Defects nearly always lower the conductivity, so the tally of signs says little here."]}, {"quantity": "the fall in the conductivity, as a mean over directions, at 300 K with 1e20 defects per cm³, in per cent", "methods_and_checks": ["Each value is from VASP's force constants in that method, our T-matrix for one defect, and phono3py's Boltzmann equation, with our own sum over the three lowest branches. HSE06 and PBEsol take part of their force constants from r²SCAN, so the three aren't independent. Scattering by free carriers is left out, and for dopants that give them the measured added resistivity is typically four times r²SCAN's. For other impurities r²SCAN's is typically off by a factor of 1.6, either way. Both missed our pass mark of 1.5. Defects nearly always lower the conductivity, so the tally of signs says little here."]}]}